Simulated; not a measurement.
{"formula": "Rb2LiCrI6", "space_group": "C2/m", "property": "band gap", "method": {"name": "HSE06, without phonons or spin–orbit coupling, but for the values that name the coupling", "program": "dft", "known_error": "In our tests on 44 magnetic insulators of 3d metals, HSE06 missed the measured gap, mostly an edge of absorption, by 0.7 eV on average, and was usually too wide."}, "notes": ["Whether the gap is direct is judged in the zone of the magnetic cell, which is twice as large as the crystal's primitive cell and folds its bands.", "That is with the moments along c, and is only an estimate, since a magnet's band edges may be other states in the two methods.", "The remaining notes are on the crystal's structure and ground state.", "r²SCAN+U+rVV10 can choose the wrong magnetic order, or give one to a crystal that really has none."], "caution": "The crystal's structure or ground state is in some doubt; see the notes after the results.", "values": {"band_gap_eV": 2.03, "gap_type": "indirect", "least_direct_gap_eV": 2.12, "band_gap_with_spin_orbit_eV": 1.88, "sizes_of_the_largest_moments_within_atomic_spheres_μB": {"Cr": 3.2}}, "structure": {"cell": {"a": 13.514, "b": 7.971, "c": 7.006, "beta": 99.36}, "sites": [["Rb", "4i", 0.3338, 0, 0.2641], ["Li", "2a", 0, 0, 0], ["Cr", "2c", 0, 0, 0.5], ["I", "4i", 0.1672, 0, 0.7866], ["I", "8j", 0.0849, 0.2429, 0.2967]], "relaxed_in": "r²SCAN+U+rVV10 (U = 1 eV on Cr)", "starting_structure": "a calculated one, made by putting other elements into a structure from the Materials Project or the Crystallography Open Database and relaxing it with the learned potential PET-OMat"}, "ground_state": {"method": "r²SCAN+U+rVV10", "program": "dft", "energy_above_hull_meV_per_atom": 7, "band_gap_eV": 1.35, "band_gap_with_spin_orbit_eV": 1.2, "magnetic_order": "antiferromagnetic"}, "notes_on_the_results": {"notes": ["The gap with spin–orbit coupling is HSE06's, less the 0.15 eV that the coupling takes from the gap in r²SCAN+U+rVV10 on this structure.", "The remaining notes are on the crystal's structure and ground state.", "The crystal's relaxation began in space group P-3m1 with 10 atoms in the primitive cell, and didn't keep that symmetry.", "The ground state's band edges weren't searched for again with spin–orbit coupling, so its gap with that may be too wide."]}, "run_times": {"this_property": ["HSE06 single point with band energies (20 atoms, 12 k-points, bands at 7 k-points, spin-polarised): 70 s on 32 vCPUs (Intel Xeon)."]}}